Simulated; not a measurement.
{"formula": "PuH2Cl", "space_group": "R-3m", "property": "relaxed structure and formation energy", "method": {"name": "r²SCAN+rVV10", "program": "dft", "known_error": "On compounds of Pa to Cm in our tests, with or without rVV10, it missed over 50 measured formation enthalpies by 0.07 to 0.08 eV per atom and 147 volumes by 2.2% on average."}, "notes": ["A learned potential took the relaxation's first steps, and DFT finished it. No distortion of lower symmetry was looked for, except any that an order of spins or orbitals brings, so the crystal may be unstable against one.", "The values with spin–orbit coupling rest on a further run, with no atom moved and the spins started along c. All the others leave it out. With Pa to Cm we haven't tested the coupling's effect on the formation energy against measurement, and it can differ much between functionals and between programs.", "The hull is built from a list of measured and predicted phases of these elements, in the same method. Most of those were relaxed by a learned potential and then loosely by DFT, which in a few left the potential's cell as it was.", "In our tests the cohesive energies of Th to Cm missed by up to 1 eV per atom.", "The density takes Pu's mass number as 244.", "The formation energy leaves out zero-point energy, which matters with so much hydrogen.", "A label such as H1 counts that element's sites, in the structure's order.", "The formation energy is relative to distorted δ-Pu (not its usual form, antiferromagnetic in r²SCAN+rVV10, unlike the real metal), H₂ molecules and Cl₂ molecules.", "A partly filled 5f shell has several states in r²SCAN, and a calculation can end in one that is up to 0.1 eV per atom above the lowest, with another gap and another ranking of the magnetic orders.", "The moments on plutonium are the spins alone, without the orbital moment, which opposes the spin and is usually as large or larger. The real moments on plutonium, and their order, may be quite different, or they may vanish. With five 5f electrons plutonium's real moment is about 1 μB at most, and with six it is zero, so a larger spin here doesn't mean a larger real moment.", "Plutonium has no stable isotope, so this crystal is radioactive.", "Its two gaps alone don't show whether spin–orbit coupling has inverted the bands.", "With spin–orbit coupling a gap in r²SCAN+rVV10 is usually too narrow, unless the bands are inverted, so it needn't be nearer the real one than the gap without.", "r²SCAN+rVV10 can choose the wrong magnetic order, or give one to a crystal that really has none."], "caution": "Some of these results are doubtful; see the notes after them.", "values": {"formation_energy_eV_per_atom": -1.246, "energy_above_hull_meV_per_atom": 0, "cohesive_energy_eV_per_atom": 3.67, "band_gap_eV": 0.82, "gap_is_direct": true, "least_direct_gap_eV": 0.82, "density_g_per_cm3": 7.61, "volume_Å3_per_atom": 15.35, "magnetic_order": "antiferromagnetic", "kind_of_order_is_decided_in_this_method": false, "net_moment_μB_per_formula_unit": 0.0, "formation_energy_with_spin_orbit_eV_per_atom": -1.232, "band_gap_with_spin_orbit_eV": 0.46, "dimensions_of_bonding": 2, "is_polar": false, "nearest_neighbours_Å": {"Pu–H": 2.21, "H–Cl": 2.82}, "neighbours": {"Pu": "7 H (3 at 2.21, 1 at 2.27 and 3 at 2.42 Å) and 3 Cl at 2.84 Å", "H1": "4 Pu (1 at 2.27 and 3 at 2.42 Å)", "H2": "3 Pu at 2.21 Å", "Cl": "1 H at 2.82 Å and 3 Pu at 2.84 Å"}, "shortest_distances_of_other_pairs_Å": {"Pu–Pu": 3.8}, "lowest_mixture_of_other_formulas": [{"formula": "PuH3", "space_group": "P6_3/mmc", "share_of_atoms": 0.5, "formation_energy_eV_per_atom": -0.588, "structure_is_from": "the Materials Project"}, {"formula": "PuHCl2", "space_group": "R3m", "share_of_atoms": 0.5, "formation_energy_eV_per_atom": -1.886, "structure_is_from": "Alexandria"}], "energy_above_that_mixture_meV_per_atom": -9}, "structure": {"cell": {"a": 3.802, "c": 29.421}, "sites": [["Pu", "6c", 0, 0, 0.1107], ["H", "6c", 0, 0, 0.188], ["H", "6c", 0, 0, 0.4523], ["Cl", "6c", 0, 0, 0.2839]], "relaxed_in": "r²SCAN+rVV10", "before_relaxation": {"source": "a calculated one, made by putting other elements into a structure from the Materials Project or the Crystallography Open Database and relaxing it with the learned potential PET-OMat", "space_group": "R-3m", "cell": {"a": 3.786, "c": 30.246}, "sites": [["Pu", "6c", 0, 0, 0.1132], ["H", "6c", 0, 0, 0.1879], ["H", "6c", 0, 0, 0.455], ["Cl", "6c", 0, 0, 0.2797]]}}, "notes_on_the_results": {"notes": ["Through its 7 H and 3 Cl, Pu shares faces with 6 Pu, and edges with 3 Pu.", "The strongest bonds, judged by their lengths, form layers, and the shortest contact between those is Cl–Cl at 3.64 Å.", "Another structure of this formula, one built by analogy with a form of SmH₂Cl, in space group P-3m1, lies 1 meV per atom above the crystal, which counts as a tie, and has nearly the same volume.", "The magnetic order is undecided, since the states that were compared may fill their orbitals differently.", "The band gap is direct, at a point near k = (0.33, 0.33, 0). The conduction bands are as low at the zone-boundary point k = (0, 0.5, 1), to within 0.01 eV. r²SCAN puts the filled 5f levels of plutonium too high and the empty ones too low, so the real gap may be much wider than r²SCAN's. Here k is in the reciprocal axes of the conventional cell."]}, "run_times": {"relaxation_and_ground_state": ["r²SCAN+rVV10 single point, 12 runs (spin-polarised): from 18 s to 1.9 min (both of those: 8 atoms, 100 k-points, light settings) on 4 vCPUs (AMD EPYC), summing to 7.7 min.", "r²SCAN+rVV10 single point, 4 runs (16 atoms, spin-polarised, light settings): from 17 s (100 k-points) to 21 s (98 k-points) on 16 vCPUs, summing to 80 s.", "r²SCAN+rVV10 relaxation, 6 runs (8 atoms, spin-polarised): from 35 s (784 k-points, 2 steps) to 3.1 min (192 k-points, 13 steps) on 16 vCPUs, summing to 9.7 min.", "r²SCAN+rVV10 single point with band energies, 2 runs (8 atoms, 432 k-points, spin-polarised): 23 s (bands at 22 k-points) and 24 s (bands at 112 k-points) on 16 vCPUs (AMD EPYC).", "r²SCAN+rVV10 single point with band energies (8 atoms, 100 k-points, bands at 8 k-points, spin-polarised): 52 s on 4 vCPUs (AMD EPYC).", "r²SCAN+rVV10+SOC single point with band energies, 2 runs (8 atoms, 100 k-points): 47 s (bands at 8 k-points) and 1.7 min (with a search for the band edges over many further k-points) on 16 vCPUs (AMD EPYC).", "Together these used 4.4 vCPU-hours."]}}